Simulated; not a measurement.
{"material": "amorphous Ta₅₈Ge₄₂ oxide", "family": "optical oxide films and glasses", "design": {"base": "Ta", "second": "Ge", "second_percent": 42, "third": null, "third_percent": 0, "fourth": null, "fourth_percent": 0}, "nominal_atomic_percent": {"Ge": 12.77, "O": 69.6, "Ta": 17.63}, "method": "One cell of this glass, which learned potentials quenched from the melt and DFT then relaxed. One cell's values scatter about the glass's. Springs kept the hot anions from pairing. So fast a quench leaves more disorder than a real glass has, and the composition may really crystallise or unmix. VASP then calculated the cells in r²SCAN+rVV10 at one k-point, without spin. A cell counts as relaxed if no force is over 0.15 eV/Å. A learned potential proposes how the ions follow a strain or a field, and directions in which it slides are pinned. That can leave one cell's modulus a fifth too high. The moduli are Voigt's averages, an upper bound. Neighbours are counted within 1.32 times the cation's usual distance to its three nearest anions, and their means are over the cations. The mean bond length averages each kind of bond's median. The formation energy is from the elements' crystals and molecules, whose runs had their own cutoff and k-meshes, with no correction. The electrons' responses are plain r²SCAN's. The spectrum is of independent electrons on a finer mesh, with the empty bands raised by HSE06's shift. Tauc's line is fitted where α is 30,000 to 200,000 per cm, and no gap is given where it ends well below the cells' lowest transitions. The index is at 633 nm, from ε∞ in a finite field, with that spectrum's dispersion.", "check_against_measurements": {"summary": "Against measurements on dense films and bulk glasses of oxides and oxynitrides, this method's mean error, and its root-mean-square error in a change, were: density 1% low and 5% (45 cases); Young's modulus 18% low and 21% (29 cases); index 1% high and 3% (34 cases); dielectric constant κ 3% low and 37% (76 cases); Tauc gap 13% low and 23% (31 cases, and 1 with no value). Over amorphous materials of all sorts, they were 1% high and 2% for 50 bond lengths, and 1% high and 13% for 53 coordination numbers. No formation energy or thermal conductivity was compared.", "properties": {"density": {"bar": "met", "least_change_taken_as_resolved": "12%"}, "Young's modulus": {"bar": "missed, with an error in a change of 21% (23% among films), against a bar of 11% and 64% for predicting no change", "least_change_taken_as_resolved": "26%"}, "refractive index": {"bar": "missed, with an error in a change of 4.1% among films, against a bar of 3.5% and 19% for predicting no change", "least_change_taken_as_resolved": "7%"}, "dielectric constant κ": {"bar": "missed, with an error in a change of 37% (45% among films), against a bar of 15% and 90% for predicting no change", "least_change_taken_as_resolved": "57%"}, "Tauc gap": {"bar": "missed, with an error in a change of 23%, against a bar of 9% and 39% for predicting no change", "least_change_taken_as_resolved": "26%"}, "mean bond length": {"bar": "missed, with an error in a change of 2.7% among films, against a bar of 2% and 22% for predicting no change", "least_change_taken_as_resolved": "4%"}, "mean coordination number": {"bar": "missed, with an error in a change of 13% (15% among films), against a bar of 10% and 69% for predicting no change", "least_change_taken_as_resolved": "17%"}}}, "atoms_in_the_cell": {"Ge": 13, "O": 71, "Ta": 18}, "density_g_per_cm3": 6.096, "youngs_modulus_gpa": 73.843, "mean_coordination": 5.065, "mean_bond_length_angstrom": 1.888, "formation_energy_ev_per_atom": -2.52, "bulk_modulus_gpa": 53.129, "shear_modulus_gpa": 29.11, "failures": [], "structure_from_the_learned_potential": {"cubic_cell_side_angstrom": 11.404, "positions_angstrom": {"Ge": [[2.67, 1.625, 1.575], [4.696, 9.322, 2.938], [4.856, 2.007, 8.531], [1.13, 5.288, 8.011], [3.17, 0.537, 4.299], [0.071, 11.219, 1.753], [1.025, 0.134, 9.469], [0.782, 5.347, 4.641], [3.974, 8.743, 5.746], [2.488, 0.925, 6.931], [8.714, 7.236, 2.597], [3.717, 7.482, 0.486], [7.826, 10.044, 2.451]], "O": [[3.435, 0.976, 8.437], [9.107, 5.106, 9.306], [8.6, 0.133, 2.769], [2.398, 4.728, 4.686], [8.913, 3.539, 6.605], [9.53, 6.068, 6.02], [10.418, 3.197, 10.368], [7.097, 4.421, 5.102], [11.373, 3.963, 7.844], [1.674, 4.646, 9.685], [0.503, 7.721, 11.149], [2.043, 3.069, 0.882], [4.017, 0.756, 5.839], [4.269, 7.794, 7.183], [4.335, 1.42, 1.157], [7.909, 5.695, 11.291], [10.641, 9.178, 8.145], [1.707, 0.201, 1.221], [6.398, 6.453, 8.634], [4.703, 3.352, 7.464], [8.548, 2.884, 3.769], [2.769, 1.89, 3.313], [8.079, 2.847, 9.303], [4.535, 8.822, 1.278], [9.21, 3.694, 1.301], [0.28, 4.938, 0.646], [8.847, 5.793, 3.507], [0.649, 6.122, 6.237], [8.67, 8.805, 3.365], [11.051, 8.402, 5.521], [10.677, 11.16, 9.622], [1.298, 1.725, 10.1], [7.842, 9.778, 0.725], [5.132, 2.415, 10.164], [6.694, 8.028, 10.407], [6.528, 1.323, 4.957], [6.2, 10.165, 3.096], [2.34, 7.058, 1.393], [10.93, 4.133, 4.545], [5.286, 9.93, 5.9], [4.373, 8.079, 4.149], [10.672, 1.364, 1.857], [1.188, 0.055, 7.716], [4.736, 6.043, 0.544], [10.618, 10.889, 6.04], [9.343, 8.136, 10.305], [1.67, 0.325, 5.25], [6.661, 2.037, 2.28], [8.064, 10.844, 6.658], [6.121, 0.974, 7.866], [8.777, 7.458, 7.872], [8.069, 1.724, 0.265], [10.756, 10.069, 0.657], [8.32, 10.524, 9.194], [2.292, 9.234, 5.68], [6.071, 0.02, 11.009], [2.144, 2.608, 6.515], [6.593, 3.75, 0.206], [9.988, 1.375, 7.852], [2.778, 5.238, 7.376], [5.7, 9.639, 8.87], [10.053, 7.226, 1.507], [3.775, 7.74, 10.155], [1.435, 9.97, 10.104], [0.209, 6.734, 8.499], [4.664, 3.35, 4.773], [5.997, 4.516, 2.682], [7.083, 7.077, 1.938], [3.503, 10.573, 3.302], [0.257, 10.319, 3.297], [0.576, 6.406, 3.271]], "Ta": [[8.527, 3.805, 10.914], [0.867, 3.465, 10.823], [8.812, 1.955, 2.099], [0.442, 6.603, 1.359], [3.393, 3.917, 6.141], [7.071, 9.953, 10.399], [6.37, 3.113, 4.034], [6.365, 5.492, 1.176], [9.661, 3.191, 8.226], [11.002, 9.149, 10.386], [9.705, 10.913, 7.796], [5.162, 7.867, 8.874], [0.546, 10.016, 5.115], [10.535, 7.347, 7.023], [6.346, 0.054, 6.281], [8.169, 6.796, 9.509], [6.006, 1.784, 0.348], [9.081, 4.574, 4.949]]}}, "structure_relaxed_by_dft": {"cubic_cell_side_angstrom": 11.329, "positions_angstrom": {"Ge": [[2.625, 1.649, 1.436], [4.624, 9.265, 2.872], [4.854, 1.944, 8.471], [1.288, 5.353, 8.108], [3.144, 0.584, 4.172], [0.082, 11.133, 1.688], [1.084, 0.152, 9.351], [0.698, 5.167, 4.596], [3.962, 8.655, 5.683], [2.5, 0.9, 6.825], [8.515, 7.148, 2.617], [3.602, 7.44, 0.445], [7.757, 9.957, 2.535]], "O": [[3.471, 0.86, 8.335], [9.195, 5.093, 9.528], [8.598, 0.088, 2.856], [2.34, 4.631, 4.635], [9.176, 4.079, 6.806], [9.461, 6.362, 5.528], [10.326, 3.004, 10.373], [7.067, 4.27, 5.265], [0.217, 3.902, 8.405], [1.974, 4.876, 9.752], [0.237, 7.606, 10.96], [2.005, 3.092, 0.725], [4.007, 0.716, 5.73], [4.28, 7.699, 7.11], [4.304, 1.354, 1.105], [7.797, 5.678, 11.324], [10.489, 9.123, 8.066], [1.681, 0.21, 1.065], [6.404, 6.343, 8.589], [4.659, 3.332, 7.468], [8.462, 2.854, 3.821], [2.714, 1.931, 3.177], [8.02, 2.904, 9.275], [4.455, 8.771, 1.212], [9.198, 3.673, 1.407], [0.183, 4.919, 0.481], [8.545, 5.568, 3.298], [0.462, 5.776, 6.28], [8.517, 8.674, 3.48], [11.203, 8.344, 5.517], [10.645, 11.19, 9.469], [1.414, 1.761, 9.895], [7.821, 9.645, 0.827], [5.158, 2.355, 10.1], [6.536, 7.881, 10.431], [6.498, 1.256, 4.902], [6.102, 10.157, 3.083], [2.141, 7.187, 1.304], [10.752, 3.979, 4.462], [5.296, 9.793, 5.83], [4.303, 7.993, 4.067], [10.637, 1.352, 1.908], [1.199, 0.003, 7.59], [4.53, 5.944, 0.628], [10.519, 10.824, 5.913], [8.978, 8.346, 10.19], [1.635, 0.434, 5.136], [6.634, 1.97, 2.297], [8.025, 10.687, 6.561], [6.146, 0.967, 7.795], [8.845, 7.131, 7.877], [8.082, 1.713, 0.311], [10.649, 10.036, 0.564], [8.281, 10.613, 9.107], [2.352, 9.307, 5.68], [6.167, 11.264, 10.959], [2.135, 2.622, 6.553], [6.54, 3.705, 0.287], [9.856, 1.477, 7.633], [2.843, 5.338, 7.271], [5.819, 9.508, 8.766], [9.86, 7.202, 1.515], [3.706, 7.68, 10.041], [1.4, 9.866, 9.982], [0.357, 6.831, 8.394], [4.617, 3.265, 4.768], [5.918, 4.481, 2.762], [6.858, 7.085, 1.966], [3.407, 10.504, 3.203], [0.31, 10.203, 3.194], [0.489, 6.218, 3.206]], "Ta": [[8.499, 3.787, 10.983], [0.9, 3.538, 10.532], [8.783, 1.903, 2.162], [0.311, 6.536, 1.313], [3.388, 3.914, 6.116], [7.19, 9.763, 10.349], [6.344, 3.043, 4.042], [6.206, 5.451, 1.23], [9.653, 3.205, 8.342], [10.892, 9.133, 10.206], [9.638, 10.903, 7.689], [5.151, 7.774, 8.814], [0.594, 10.015, 5.04], [10.502, 7.253, 6.902], [6.309, 11.321, 6.227], [8.081, 6.711, 9.543], [6.004, 1.692, 0.348], [8.972, 4.618, 4.922]]}}, "run_times": ["melt and quench on the learned potential PET-MAD-S 1.6 (with VASP's single points, to correct its pressure), 6 runs (102 atoms): 7,364 to 14,751 s each on 4 vCPUs (AMD EPYC, Intel Xeon).", "r²SCAN+rVV10 relaxation in VASP, 6 runs (102 atoms): 1,117 to 2,859 s each on 16 vCPUs (AMD EPYC, Intel Xeon).", "r²SCAN response to a field in VASP, 4 runs (102 atoms): 2,128 to 3,146 s each on 16 vCPUs (AMD EPYC, Intel Xeon).", "r²SCAN+rVV10 force constants in VASP, 4 runs (102 atoms): 1,344 to 2,083 s each on 16 vCPUs (AMD EPYC).", "r²SCAN+rVV10 elastic constants in VASP, 6 runs (102 atoms): 1,736 to 2,415 s each on 16 vCPUs (AMD EPYC, Intel Xeon).", "HSE06 levels in VASP, 4 runs (102 atoms): 250 to 414 s each on 16 vCPUs (AMD EPYC, Intel Xeon).", "r²SCAN optical spectrum in VASP, 4 runs (102 atoms): 761 to 1,845 s each on 16 vCPUs (AMD EPYC, Intel Xeon).", "r²SCAN response to a field in VASP (again, by damped steps, as the Born charges had missed their sum rule) (102 atoms): 4,912 s on 16 vCPUs (AMD EPYC)."]}